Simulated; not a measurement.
{"material": "amorphous SiO₂/largely crystalline HfO₂ with an oxide layer of 75% Ce and 25% Lu", "family": "dipole layers between amorphous silica and largely crystalline hafnia", "design": {"dopant": "Lu", "codopant": "Ce", "share": 75}, "added_cations_1e14_per_cm2": {"Ce": 5.44, "Lu": 1.81}, "method": "Learned potentials made this structure. NEP89 quenched the two films, and PET-MAD relaxed them, and then, with every mass set to 25 u, melted the middle of the stack at 5000 K, held it at 3200 K for 4.5 ps, cooled it to 1400 K in 9 ps and then to 100 K, and relaxed it. r²SCAN at 500 eV (PAW, Γ point, dipole correction) then relaxed it for up to 12 steps, towards 0.12 eV/Å. Atoms tagged 0 stayed where the potentials put them, and those tagged 2 moved as one body. The undoped stacks' and crystalline oxides' values were calculated beforehand in the DFT code, with the same PAW files. A threshold shift is the vacuum step of a blank, which is the same stack with a layer of HfO₂, less this stack's.", "check_against_measurements": "This method missed its check: for six elements, differences between mean shifts were 0.32 V off, where 0.25 was allowed and predicting no change gives 0.44. That supports a large change's direction, and not its size. The other quantities are unchecked. No measured shift was compared for Ce. No measured shift was compared for Lu.", "limits": "There is no silicon channel, gate metal or fixed charge, and the layer was put at the interface by hand. The potentials have no explicit long-range electrostatics. PET-MAD's energies favour large dipoles more than r²SCAN's do, so it probably exaggerates differences between layers. The slab's free faces can set its gap. The melt's height is fixed by an assumed volume for each oxide, which the added thickness mostly repeats.", "note": "This is one small glass. Its step scatters from glass to glass by 0.6 to 1.2 V, depending on the layer, so only the mean of many is a prediction. A state's shares are as the DFT code divides it among the atoms, and another division would give other shares.", "zero_of_the_shifts": "The blank only adds HfO₂ to HfO₂, which should shift nothing, yet its vacuum step lies 0.26 ± 0.05 V from that of the stack with no layer, for an unknown cause. So the zero of these shifts is unsure by about that much, and those from the blank were mostly more negative than the measured ones.", "threshold_shift_of_all_cells_V": {"mean": -0.427, "standard_error": 0.062, "cells": 127, "mean_from_the_stack_with_no_layer": -0.159}, "r2SCAN": {"vacuum_step_hafnia_less_silica_eV": -0.988, "slab_gap_eV": 1.059, "highest_filled_state_shares": {"Si": 0.0, "O": 0.92, "Hf": 0.04, "Ce": 0.04, "Lu": 0.0}, "lowest_empty_state_shares": {"Si": 0.0, "O": 0.05, "Hf": 0.0, "Ce": 0.95, "Lu": 0.0}, "threshold_shift_V": -0.26, "largest_force_left_eV_per_angstrom": 0.092, "dopants": {"Ce": {"effective_coordination_number": 5.03, "oxygen_bond_angstrom": 2.244, "share_of_its_oxygens_on_Si": 0.44, "share_of_its_oxygens_on_Hf": 0.59}, "Lu": {"effective_coordination_number": 5.61, "oxygen_bond_angstrom": 2.212, "share_of_its_oxygens_on_Si": 0.5, "share_of_its_oxygens_on_Hf": 0.5}}, "Si_O_Si_bridges": 41, "oxygens_on_one_Si": 14, "O_O_bonds": 0}, "structure_from_the_learned_potentials": {"cell_angstrom": [10.5, 10.5, 29.0], "elements": "Si O O O O O O Si O Si O O Si O Si Si O O O O O O O Si O Si Si Si O Si O O Si O Si O O O Si Si O O O O O O Si Si O O O O O O Si Si O O O O O Si Si O O O O Si O Si O Si Hf O O Hf O O Hf Hf Hf O O Hf O O Hf O O O O O O Hf Hf O O Hf O O O O O O O O Hf O O Hf O O Hf Hf O O Hf O O O O O O Hf O Hf O O O Hf O O O Hf Hf Hf Hf O O O O O Hf Hf O O O O O O O O O O O Ce Lu O Ce Ce Ce O O Ce Ce Lu O", "tags": "11101010101011101001100101010110001111101001011000011100110100110100000121111222111222112121221211121112111222122122121122212111121221212121222211111111111111111111111", "positions_angstrom": [[6.002, 8.01, 14.311], [3.035, 9.954, 10.689], [6.759, 7.886, 12.828], [4.388, 4.452, 5.978], [2.663, 7.788, 12.105], [7.135, 4.186, 5.911], [6.174, 4.7, 14.268], [8.097, 5.47, 6.287], [6.118, 9.545, 14.775], [2.338, 1.19, 5.723], [6.366, 1.335, 9.756], [5.652, 2.505, 7.356], [5.852, 7.38, 9.538], [7.36, 6.75, 9.502], [10.077, 4.605, 12.514], [0.326, 8.301, 8.348], [8.608, 9.109, 11.671], [5.387, 7.601, 7.956], [7.51, 8.94, 6.889], [6.619, 0.036, 12.166], [10.167, 8.958, 14.936], [2.685, 3.723, 7.69], [7.8, 0.941, 7.48], [0.43, 2.066, 10.786], [9.202, 10.196, 5.334], [6.087, 1.415, 11.37], [0.176, 9.542, 5.665], [2.978, 7.817, 13.744], [9.549, 5.746, 5.586], [3.17, 1.049, 10.874], [0.187, 6.001, 11.96], [5.148, 8.707, 5.694], [6.307, 1.23, 8.127], [0.181, 9.492, 7.279], [2.046, 8.699, 10.912], [6.782, 2.494, 12.313], [9.654, 8.774, 9.383], [5.058, 6.413, 10.538], [7.361, 5.2, 8.995], [5.132, 10.328, 5.95], [8.494, 5.0, 12.797], [1.743, 5.409, 5.75], [5.978, 4.854, 8.192], [10.246, 3.259, 11.616], [0.517, 6.892, 7.557], [3.394, 1.791, 9.443], [2.157, 1.986, 16.038], [0.481, 6.482, 5.983], [0.49, 7.967, 5.198], [2.345, 2.781, 5.265], [3.814, 0.568, 5.405], [6.163, 8.816, 10.314], [1.635, 8.23, 9.399], [1.795, 1.589, 11.549], [2.765, 4.144, 6.12], [6.256, 7.944, 6.625], [7.429, 4.236, 10.253], [9.736, 3.986, 16.862], [8.501, 5.274, 7.862], [4.494, 1.377, 11.698], [6.557, 0.323, 5.288], [7.849, 10.387, 6.218], [6.979, 9.023, 11.68], [9.922, 0.766, 10.615], [1.267, 0.123, 5.093], [0.902, 2.554, 9.309], [5.297, 0.058, 7.576], [2.272, 2.344, 8.436], [1.971, 1.234, 7.306], [5.749, 4.013, 6.802], [7.004, 6.656, 6.007], [9.808, 9.648, 10.734], [9.92, 2.266, 23.472], [3.897, 4.926, 15.71], [6.951, 4.14, 19.998], [0.671, 5.681, 19.677], [9.739, 0.12, 20.21], [3.522, 4.015, 23.898], [2.08, 7.514, 22.377], [4.671, 5.763, 23.465], [4.489, 3.492, 14.34], [8.549, 2.471, 15.005], [1.816, 5.955, 17.916], [9.918, 5.766, 23.48], [5.92, 5.764, 21.88], [5.962, 0.513, 23.846], [9.801, 2.046, 20.039], [4.357, 2.547, 19.42], [8.77, 7.517, 23.907], [9.542, 6.529, 15.437], [8.774, 0.522, 23.906], [2.035, 0.557, 20.196], [8.771, 4.014, 23.902], [4.669, 9.261, 23.47], [0.812, 9.508, 19.628], [0.67, 9.259, 21.895], [9.653, 6.34, 18.59], [8.456, 4.704, 18.383], [4.403, 4.085, 12.461], [0.713, 4.017, 23.845], [4.512, 5.532, 18.4], [10.196, 9.364, 17.833], [1.925, 4.004, 20.185], [3.198, 9.262, 22.083], [6.944, 9.116, 17.937], [1.604, 7.534, 20.163], [3.278, 7.396, 18.42], [8.449, 2.267, 22.083], [0.714, 0.516, 23.845], [7.335, 7.516, 22.373], [7.015, 6.267, 18.158], [3.522, 7.514, 23.897], [9.921, 9.265, 23.482], [5.502, 5.846, 16.614], [8.448, 9.268, 22.096], [3.194, 5.764, 22.081], [9.365, 1.806, 16.761], [0.677, 2.265, 21.889], [6.073, 1.497, 17.57], [6.942, 0.521, 20.285], [0.668, 5.768, 21.893], [3.201, 2.263, 22.088], [5.963, 4.02, 23.845], [6.268, 2.194, 19.398], [3.523, 0.512, 23.901], [6.084, 9.205, 19.774], [4.606, 7.631, 19.933], [8.355, 2.383, 18.589], [9.764, 4.17, 19.946], [7.336, 0.517, 22.378], [8.317, 0.209, 16.122], [8.447, 5.767, 22.092], [5.962, 7.51, 23.841], [5.885, 6.007, 19.791], [7.333, 4.017, 22.373], [2.462, 2.377, 19.187], [4.669, 2.264, 23.477], [6.776, 7.087, 15.406], [5.923, 2.27, 21.895], [7.169, 7.532, 20.342], [0.712, 7.516, 23.855], [5.923, 9.26, 21.888], [2.084, 4.013, 22.372], [2.085, 0.513, 22.374], [7.028, 4.332, 16.783], [3.021, 0.7, 16.461], [0.604, 9.144, 11.597], [5.368, 1.813, 14.887], [2.135, 8.994, 18.026], [2.588, 9.193, 14.44], [4.59, 10.032, 18.788], [0.663, 1.294, 15.882], [0.443, 1.831, 18.49], [2.516, 2.878, 14.748], [4.532, 7.402, 13.966], [10.297, 7.415, 13.585], [7.151, 1.032, 14.264], [1.932, 6.718, 14.422], [1.541, 5.002, 15.882], [8.317, 4.62, 15.046], [6.201, 4.946, 11.93], [4.475, 7.683, 16.865], [0.137, 4.455, 14.057], [5.142, 10.365, 16.809], [8.617, 8.459, 16.815], [1.374, 9.676, 16.128], [2.269, 3.091, 17.246]]}, "structure_after_r2SCAN": {"cell_angstrom": [10.5, 10.5, 29.0], "elements": "Si O O O O O O Si O Si O O Si O Si Si O O O O O O O Si O Si Si Si O Si O O Si O Si O O O Si Si O O O O O O Si Si O O O O O O Si Si O O O O O Si Si O O O O Si O Si O Si Hf O O Hf O O Hf Hf Hf O O Hf O O Hf O O O O O O Hf Hf O O Hf O O O O O O O O Hf O O Hf O O Hf Hf O O Hf O O O O O O Hf O Hf O O O Hf O O O Hf Hf Hf Hf O O O O O Hf Hf O O O O O O O O O O O Ce Lu O Ce Ce Ce O O Ce Ce Lu O", "tags": "11101010101011101001100101010110001111101001011000011100110100110100000121111222111222112121221211121112111222122122121122212111121221212121222211111111111111111111111", "positions_angstrom": [[5.794, 8.055, 14.157], [2.979, 9.95, 10.664], [6.618, 7.911, 12.724], [4.388, 4.452, 5.978], [2.536, 7.726, 12.003], [7.135, 4.186, 5.911], [5.846, 4.762, 14.013], [8.097, 5.47, 6.287], [5.949, 9.572, 14.646], [2.338, 1.19, 5.723], [6.321, 1.336, 9.742], [5.652, 2.505, 7.356], [5.804, 7.377, 9.524], [7.28, 6.661, 9.603], [9.881, 4.657, 12.353], [0.326, 8.301, 8.348], [8.562, 9.077, 11.613], [5.387, 7.601, 7.956], [7.51, 8.94, 6.889], [6.608, 0.055, 12.092], [9.766, 9.081, 14.675], [2.685, 3.723, 7.69], [7.8, 0.941, 7.48], [0.354, 2.081, 10.724], [9.202, 10.196, 5.334], [5.999, 1.415, 11.331], [0.176, 9.542, 5.665], [2.741, 7.842, 13.637], [9.549, 5.746, 5.586], [3.091, 1.041, 10.867], [-0.016, 6.057, 11.8], [5.148, 8.707, 5.694], [6.307, 1.23, 8.127], [0.181, 9.492, 7.279], [1.984, 8.707, 10.864], [6.632, 2.524, 12.272], [9.617, 8.755, 9.347], [4.898, 6.486, 10.483], [7.37, 5.15, 8.994], [5.132, 10.328, 5.95], [8.297, 5.049, 12.617], [1.743, 5.409, 5.75], [5.978, 4.854, 8.192], [10.145, 3.292, 11.507], [0.517, 6.892, 7.557], [3.375, 1.805, 9.462], [1.798, 2.07, 15.759], [0.481, 6.482, 5.983], [0.49, 7.967, 5.198], [2.345, 2.781, 5.265], [3.814, 0.568, 5.405], [6.161, 8.837, 10.221], [1.623, 8.237, 9.357], [1.7, 1.576, 11.512], [2.765, 4.144, 6.12], [6.256, 7.944, 6.625], [7.407, 4.124, 10.194], [9.374, 4.149, 16.682], [8.501, 5.274, 7.862], [4.424, 1.292, 11.705], [6.557, 0.323, 5.288], [7.849, 10.387, 6.218], [6.933, 9.042, 11.604], [9.827, 0.784, 10.557], [1.267, 0.123, 5.093], [0.873, 2.546, 9.26], [5.297, 0.058, 7.576], [2.272, 2.344, 8.436], [1.971, 1.234, 7.306], [5.749, 4.013, 6.802], [7.004, 6.656, 6.007], [9.75, 9.669, 10.673], [9.464, 2.421, 23.2], [3.569, 4.943, 15.461], [6.526, 4.292, 19.754], [0.242, 5.825, 19.422], [9.324, 0.26, 19.925], [3.066, 4.169, 23.627], [1.623, 7.668, 22.105], [4.214, 5.918, 23.193], [4.206, 3.5, 14.097], [8.262, 2.615, 14.823], [1.408, 6.064, 17.656], [9.462, 5.92, 23.208], [5.464, 5.919, 21.608], [5.506, 0.668, 23.574], [9.383, 2.186, 19.818], [3.947, 2.698, 19.092], [8.314, 7.671, 23.635], [9.235, 6.638, 15.208], [8.317, 0.677, 23.635], [1.611, 0.707, 19.931], [8.315, 4.168, 23.63], [4.212, 9.415, 23.198], [0.41, 9.644, 19.372], [0.213, 9.413, 21.623], [9.224, 6.503, 18.35], [8.04, 4.846, 18.174], [4.17, 4.002, 12.195], [0.257, 4.171, 23.573], [4.093, 5.642, 18.16], [9.836, 9.442, 17.576], [1.514, 4.154, 19.916], [2.741, 9.417, 21.811], [6.512, 9.244, 17.67], [1.185, 7.67, 19.895], [2.867, 7.518, 18.158], [7.993, 2.421, 21.811], [0.257, 0.67, 23.573], [6.879, 7.67, 22.101], [6.603, 6.403, 17.916], [3.065, 7.668, 23.626], [9.464, 9.419, 23.21], [5.112, 5.924, 16.406], [7.992, 9.422, 21.824], [2.738, 5.918, 21.81], [9.04, 1.965, 16.596], [0.22, 2.419, 21.618], [5.721, 1.634, 17.305], [6.521, 0.668, 20.012], [0.212, 5.923, 21.621], [2.744, 2.417, 21.816], [5.506, 4.175, 23.573], [5.86, 2.337, 19.122], [3.066, 0.666, 23.629], [5.651, 9.361, 19.51], [4.182, 7.781, 19.655], [7.95, 2.549, 18.369], [9.352, 4.318, 19.716], [6.88, 0.671, 22.107], [8.022, 0.35, 15.994], [7.991, 5.921, 21.82], [5.505, 7.665, 23.569], [5.46, 6.157, 19.542], [6.877, 4.171, 22.101], [2.055, 2.513, 18.95], [4.212, 2.418, 23.206], [6.506, 7.093, 15.249], [5.466, 2.425, 21.623], [6.737, 7.689, 20.072], [0.256, 7.67, 23.583], [5.466, 9.414, 21.616], [1.628, 4.168, 22.1], [1.629, 0.667, 22.102], [6.64, 4.43, 16.573], [2.638, 0.777, 16.175], [0.548, 9.188, 11.529], [5.059, 1.822, 14.689], [1.766, 9.136, 17.768], [2.255, 9.225, 14.259], [4.175, 10.205, 18.52], [0.295, 1.426, 15.616], [0.028, 1.975, 18.241], [2.22, 2.934, 14.474], [4.31, 7.488, 13.852], [10.034, 7.5, 13.397], [6.931, 1.103, 14.163], [1.675, 6.762, 14.288], [1.242, 5.048, 15.672], [7.986, 4.752, 14.853], [5.983, 4.912, 11.735], [4.077, 7.759, 16.61], [-0.093, 4.526, 13.91], [4.754, 10.505, 16.539], [8.215, 8.55, 16.613], [0.968, 9.797, 15.885], [1.886, 3.168, 16.978]]}, "run_times": ["melt and quench of 2 cells with the learned potential PET-MAD, 64 runs (167 atoms): 2,022 to 11,481 s each on 4 vCPUs (AMD EPYC, Intel Xeon).", "r²SCAN relaxation, 128 runs (167 atoms): 419 to 11,751 s each on 16 vCPUs (AMD EPYC, Intel Xeon).", "HSE06 single point, 4 runs (167 atoms): 603 to 1,278 s each on 16 vCPUs (AMD EPYC, Intel Xeon)."]}